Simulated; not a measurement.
{"formula": "Sc2TeS2", "space_group": "Immm", "property": "point defect", "of": {"defect": "S on Te's site"}, "method": {"name": "DD-RSH-CAM supercell at one k-point, with the atoms held where r²SCAN+rVV10 left them after a search in PBEsol, and corrected for its size", "program": "VASP 6.6.1, with our DFT code for the band gap and the permittivities, and pydefect 0.10.1 for the correction"}, "notes": ["Charges from +2 to −2 were calculated, in a supercell of 50 atoms whose images lie 10.9 Å apart. There, at one mean-value k-point, away from Γ, VASP relaxed 15 defect structures with PBEsol, and then, with r²SCAN+rVV10, the best at each charge that the defect held. A relaxation stops, often at its first step in the second functional, once it is predicted to gain under 4 meV more in the first or 8 meV in the second, and that gain is counted. One that runs out of steps may have up to 50 meV left. The size correction (after Kumagai and Oba) uses a static permittivity of 17 to 24 by axis.", "An electron that might trap itself beside it wasn't sought. Only the nearest neighbours are listed, so longer bonds may be left out.", "The remaining notes are on the crystal's structure and ground state.", "Without spin–orbit coupling, a narrow gap in r²SCAN+rVV10 of a compound of Sb, Te, Hg or Tl can be too wide as well as too narrow."], "values": {"host_band_gap_eV": 1.77, "stable_charges": [0], "transition_levels": []}, "structure": {"cell": {"a": 3.9, "b": 5.079, "c": 12.531}, "sites": [["Sc", "4i", 0, 0, 0.1707], ["Te", "2b", 0, 0.5, 0.5], ["S", "4j", 0.5, 0, 0.3044]], "relaxed_in": "r²SCAN+rVV10", "starting_structure": "a calculated one, made by putting other elements into a structure from the Materials Project or the Crystallography Open Database and relaxing it with the learned potential PET-OMat"}, "ground_state": {"method": "r²SCAN+rVV10", "program": "our DFT code", "energy_above_hull_meV_per_atom": 25, "magnetic_order": "none"}, "notes_on_the_results": {"notes": ["VASP then ran DD-RSH-CAM on one of the defect's structures and on the perfect cell, with the atoms held. Those are the states that were stable in r²SCAN or might become so, and the hybrid hasn't tested any other charge. The valence-band top is the perfect cell's highest level, moved by r²SCAN's step from its k-point to the true top, and the gap of 1.8 eV is DD-RSH-CAM's by our DFT code. These values leave out spin–orbit coupling, which narrows the ground state's gap by 0.08 eV. DD-RSH-CAM's share of exact exchange falls from 100% at short range to 11% at long range, which is the inverse of the crystal's electronic permittivity, and is half way between at 0.4 Å.", "The defect is neutral at every Fermi level, with no level found in the gap. No positive state was found to be stable in the gap. No negative state was found to be stable in the gap.", "Counting from the valence-band top, the study from r²SCAN+rVV10's energies, in HSE06's gap of 1.5 eV, has no level in the gap.", "At a charge of 0, it has 4 Sc at 2.67 to 2.69 Å, where Te had 4 Sc at 2.89 Å."], "on_the_method": {"known_error": "This sort of defect wasn't checked systematically, but donors' levels deeper than 0.1 eV were 0.4 eV from measured ones on average, and anion vacancies' 0.2 eV."}}, "run_times": {"this_property": ["Our DFT code, r²SCAN DFPT permittivity and Born charges with their ground state (5 atoms, 144 k-points, 576-point k-mesh for the density and further k-points of its own for the field's response): 72 s on 4 vCPUs (AMD EPYC).", "Our DFT code, RPA@r²SCAN dielectric matrix at one q-point with its ground state (5 atoms, 9 k-points, 1,114 empty bands, 150 eV screening cutoff): 15 s on 16 vCPUs (Intel Xeon).", "Our DFT code, DD-RSH-CAM single point (5 atoms, 144 k-points): 43 s on 16 vCPUs (Intel Xeon).", "Our DFT code, DD-RSH-CAM's screened stand-in single point with band energies (5 atoms, 144 k-points, bands at 6 k-points): 74 s on 16 vCPUs (Intel Xeon).", "Our DFT code, r²SCAN single point, 2 runs (5 atoms): 5 s (72 k-points) and 12 s (320 k-points) on 4 vCPUs (AMD EPYC).", "Our DFT code, r²SCAN single point with band energies, 3 runs (5 atoms, 72 k-points): from 7 s (bands at 12 k-points) to 46 s (bands at 109 k-points) on 4 vCPUs, summing to 61 s.", "Our DFT code, HSE06 single point with band energies (5 atoms, 144 k-points, bands at 6 k-points): 1.8 min on 16 vCPUs (Intel Xeon).", "Our DFT code, r²SCAN single point with band energies (5 atoms, 243 k-points, bands at 4 k-points): 4 s on 4 vCPUs (AMD EPYC 9R45).", "Our DFT code, r²SCAN DFPT Γ-point phonons, permittivity and Born charges with their ground state (5 atoms, 144 k-points, 576-point k-mesh for the density and further k-points of its own for the field's response): 1.9 min on 4 vCPUs (Intel Xeon Platinum 8375C).", "pydefect, finite-size charge corrections, 19 runs: 2 to 7 s each on 4 vCPUs (AMD EPYC), summing to 61 s.", "Its runs, timed or not, include those on the perfect crystal, and the semilocal search for the defect's structures."]}}